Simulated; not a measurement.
{"formula": "UO2", "space_group": "Fm-3m", "property": "the elastic constants, and the bulk, shear and Young's moduli", "method": {"name": "small strains, starting from the crystal as relaxed in revTPSS", "program": "VASP 6.6.1", "run_in": "revTPSS", "as_run": ["VASP strained the relaxed crystal, in revTPSS."], "in_general": "The cell is strained slightly along each independent direction, its atoms are relaxed, and the elastic constants are read from the stresses, in the ground state's own method and magnetic order. The moduli are Hill's means for a dense polycrystal at 0 K. They say how a perfect crystal gives at first, and nothing of when it yields or breaks. Our DFT code, VASP or ABINIT gives the forces and stresses, and our own scripts fit the constants to them. Outside our DFT code they also relax the atoms, and they correct VASP's stress for its cutoff.", "caveats": ["The ground state's runs didn't search the filling of the open d or f shell, so a state of lower energy, perhaps with a gap, may have been missed."]}, "notes": ["VASP strained the relaxed crystal, in revTPSS."], "structure": {"cell": {"a": 5.383}, "sites": [["U", "4a", 0, 0, 0], ["O", "8c", 0.25, 0.25, 0.25]], "relaxed_in": "revTPSS", "starting_structure": "a measured one from the Crystallography Open Database"}, "values": {"bulk_modulus_in_GPa": 206, "shear_modulus_in_GPa": 90, "Young's_modulus_in_GPa": 236}, "notes_on_the_results": {"notes": ["Elastic constants in GPa (atoms relaxed under strains of about 2%): C₁₁ = 367, C₁₂ = 125, C₄₄ = 74.0.", "A polycrystal, by Hill's mean: bulk modulus 206 GPa, shear modulus 90.3 GPa, Young's modulus 236 GPa, Poisson's ratio 0.31."]}, "run_times": {"this_calculation": ["The learned potential PET-OMat, finite-difference Hessian to precondition DFT's relaxation, 3 runs (3 atoms): 1 to 11 s each on 4 vCPUs (AMD EPYC), summing to 23 s.", "VASP, revTPSS relaxation in a fixed cell for the elastic constants, 3 runs (3 atoms, 19×19×19 k-mesh, spin-polarised): from 89 s (1 step) to 37 min (3 steps) on 16 vCPUs (AMD EPYC), summing to 67 min.", "Together these used 18 vCPU-hours."]}}